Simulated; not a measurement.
{"formula": "Y2CTe", "space_group": "R3m", "property": "relaxed structure and formation energy", "method": {"name": "r²SCAN", "program": "dft", "known_error": "On compounds other than oxides and halides in our tests, it missed measured formation enthalpies by 0.06 eV per atom and volumes by 1.6% on average. Its competing phases and elements may have used any of our builds. Put on one zero, their energies agreed within 0.13 meV per atom in nine of ten, but about one magnetic run in fifty ended in another state."}, "notes": ["A learned potential took the relaxation's first steps, and DFT finished it. No distortion of lower symmetry was looked for, except any that an order of spins or orbitals brings, so the crystal may be unstable against one.", "The values with spin–orbit coupling rest on a further run, with no atom moved. All the others leave it out.", "The hull is built from a list of measured and predicted phases of these elements, in the same method. Most of those were relaxed by a learned potential and then loosely by DFT, which in a few left the potential's cell as it was.", "In our tests the cohesive energies of 22 transition metals missed by 0.4 eV per atom on average, and a compound carries its elements' errors in proportion.", "A label such as Y1 counts that element's sites, in the structure's order.", "The formation energy is relative to hcp Y (ferromagnetic in r²SCAN, unlike the real metal; the moments lower that metal by about 40 meV per Y atom), graphite and trigonal Te."], "caution": "Some of these results are doubtful; see the notes after them.", "values": {"formation_energy_eV_per_atom": -1.039, "energy_above_hull_meV_per_atom": 53, "cohesive_energy_eV_per_atom": 5.57, "band_gap_eV": 0.0, "states_at_fermi_level_per_eV_per_atom": 0.04, "unenhanced_sommerfeld_coefficient_mJ_per_K2_per_mol_of_atoms": 0.09, "density_g_per_cm3": 5.87, "volume_Å3_per_atom": 22.44, "magnetic_order": "none", "formation_energy_with_spin_orbit_eV_per_atom": -1.035, "band_gap_with_spin_orbit_eV": 0.0, "states_at_fermi_level_with_spin_orbit_per_eV_per_atom": 0.07, "dimensions_of_bonding": 3, "is_polar": true, "nearest_neighbours_Å": {"Y–C": 2.56, "Y–Te": 3.13}, "neighbours": {"Y1": "3 C at 2.59 Å, 3 Te at 3.13 Å and 3 Y at 3.45 Å [YC₃Te₃ trigonal prism]", "Y2": "3 C at 2.56 Å, 3 Te at 3.13 Å and 3 Y at 3.45 Å [YC₃Te₃ octahedron, angles 76 to 97°]", "C": "6 Y (3 at 2.56 and 3 at 2.59 Å)", "Te": "6 Y at 3.13 Å"}, "lowest_mixture_of_other_formulas": [{"formula": "Y6C3Te2", "space_group": "C2/m", "share_of_atoms": 0.5, "formation_energy_eV_per_atom": -0.917, "structure_is_from": "Alexandria"}, {"formula": "Y6CTe5", "space_group": "C2/m", "share_of_atoms": 0.273, "formation_energy_eV_per_atom": -1.414, "structure_is_from": "Alexandria"}, {"formula": "Y2C2Te", "space_group": "Cmcm", "share_of_atoms": 0.227, "formation_energy_eV_per_atom": -0.952, "structure_is_from": "our own calculations"}], "energy_above_that_mixture_meV_per_atom": 22}, "structure": {"cell": {"a": 3.83, "c": 21.195}, "sites": [["Y", "3a", 0, 0, 0], ["Y", "3a", 0, 0, 0.2087], ["C", "3a", 0, 0, 0.6028], ["Te", "3a", 0, 0, 0.7711]], "relaxed_in": "r²SCAN", "before_relaxation": {"source": "a calculated one from the Alexandria database", "space_group": "R3m", "cell": {"a": 3.824, "c": 21.326}, "sites": [["Y", "3a", 0, 0, 0], ["Y", "3a", 0, 0, 0.2093], ["C", "3a", 0, 0, 0.6033], ["Te", "3a", 0, 0, 0.7714]]}}, "notes_on_the_results": {"notes": ["The states at the Fermi level are averaged over about 0.1 eV. Its bands overlap so little that this average may be what gives it most of them, so they and the Sommerfeld coefficient are only rough.", "Through its 3 C and 3 Te, each Y shares a face with 1 Y, edges with 9 Y, and corners with 9 Y (Y–C/Te–Y 139 to 179°).", "The crystal lies 53 meV per atom above another structure of this formula, one from OQMD in space group P6_3/mmc. That structure has a formation energy of −1.092 eV per atom and 22.5 Å³ per atom, and is listed with 8 atoms in its primitive cell. On its own mesh of k-points, that structure's gap is zero in r²SCAN.", "No lower state came from starting with parallel spins.", "It has no gap, as the valence and conduction bands overlap, by at least 0.04 eV.", "With spin–orbit coupling it has no gap, as the valence and conduction bands overlap by at least 0.27 eV. Without it there is none, as they overlap by at least 0.04 eV. The two overlaps come from different k-points, so a change in them needn't all be the coupling's.", "Its bands, in r²SCAN, touch or overlap only slightly, and that functional can close a real gap."]}, "run_times": {"relaxation_and_ground_state": ["The learned potential PET-MAD, first guess at the structure, which DFT may not use (4 atoms): 13 s on 4 vCPUs (Intel Xeon).", "r²SCAN single point, 4 runs (4 atoms): from 6 s (392 k-points, light settings) to 10 s (392 k-points, spin-polarised, light settings) on 4 vCPUs (Intel Xeon), summing to 33 s.", "r²SCAN relaxation (4 atoms, 500 k-points, 5 steps): 11 s on 4 vCPUs (Intel Xeon).", "r²SCAN relaxation (4 atoms, 2,916 k-points, 4 steps): 11 s on 16 vCPUs (Intel Xeon).", "r²SCAN single point with band energies, 2 runs (4 atoms, 500 k-points): 8 s (bands at 9 k-points) and 14 s (bands at 266 k-points) on 4 vCPUs (Intel Xeon).", "r²SCAN single point with band energies (4 atoms, 500 k-points, bands at 968 k-points): 9 s on 16 vCPUs (Intel Xeon).", "r²SCAN single point with density of states (4 atoms, 1,728 k-points): 29 s on 4 vCPUs (Intel Xeon).", "r²SCAN+SOC single point with density of states (4 atoms, 1,728 k-points): 12 s on 16 vCPUs (Intel Xeon).", "r²SCAN+SOC single point with band energies (4 atoms, 1,728 k-points, bands at 10 k-points): 9 s on 16 vCPUs (AMD EPYC).", "Together these used 18 vCPU-minutes."]}}